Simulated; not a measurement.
{"formula": "BaAgScTe2Se", "space_group": "Cmcm", "property": "barrier to an ion's migration", "of": {"ion": "Ag", "charge": 1, "mechanism": "vacancy", "path": "the easiest that leads in all three directions"}, "method": {"name": "r²SCAN+rVV10 in a supercell, on paths from nudged elastic bands in the learned potential PET-MAD", "program": "The DFT code, with UPET 0.3.1 and ASE 3.30 for the paths", "known_error": ""}, "notes": ["The barrier is the least energy, above the lowest form of one isolated vacancy, at which the hops that were found join into one network in three directions. The energy to make the vacancy, its binding to other defects, and zero-point motion are left out.", "The supercell has 72 atoms and repeats every 13.0 Å, with the crystal's lattice held. The vacancy is made by removing Ag⁺, against a uniform background charge, so no polaron goes with it.", "The potential's own figures and the size corrections come from structures that the learned potential PET-MAD relaxed and DFT didn't. The potential was trained on r²SCAN, and has no notion of charge.", "Each energy has its own size correction, for the strain between the defect and its periodic copies, which the potential finds in a cell of 288 atoms.", "The search follows a limited number of forms and hops, and can miss a lower path.", "Fixed settings of the search for hops, unless a run says otherwise: BFGS relaxes the defect's forms to 0.015 eV/Å or for 150 steps, whichever comes first. Each hop is first relaxed halfway along, in up to 5 of the roomiest ways past the atoms in between. Only hops that may bear on a barrier, and a few more, get a band, by one of those ways. Another way gets one only if its middle lies below that band's top, so a lower way can be missed. A band starts with 5 to 9 images between its ends, and has springs of 1 eV/Å² and the improved tangent. FIRE moves it to 0.3 eV/Å or for 25 steps, and then, with its top image climbing and looser limits for the others, to 0.04 eV/Å or for 80 steps. A band that passes a resting place is split there. A top image that hasn't settled is then moved on its own, by BFGS. A hop is given up if its ends relax to other places, if over 0.12 eV/Å is left on its top image, or if an atom jumps over 2.2 Å between images. In a larger cell BFGS relaxes each form and saddle to 0.01 eV/Å or for 110 steps, with a saddle kept from moving along its unstable mode, or along its band if none is found. It counts as lost there if its fastest atom's distance to one of its 4 nearest neighbours changes by over 0.3 Å. Any band still running 120 minutes into the search is stopped, and so is any relaxation at 180 minutes.", "Fixed settings of the denser bands in PET-MAD: up to 12 hops that still have no saddle, and may decide the easiest path or the barrier that was asked for, get such bands from two starts, and keep the lower. Those have 7 to 35 images between their ends, whatever number the run has set, and springs of 5 eV/Å². FIRE moves them whole for up to 250 steps, and only then do their top images climb, by BFGS. They are given up 220 minutes into the search, and in this potential the search's other two limits on time are 180 minutes longer than usual.", "Fixed settings of DFT's correction of a hop: it takes up to 10 quasi-Newton steps, which start from the potential's force constants and move no atom over 0.2 Å. They end once the next is predicted to change the energy by under 0.02 eV, or 0.06 after the last that is allowed, and that change is added. A saddle whose first forces reach 0.15 eV/Å (rms) is also tested by a step off it, if any step is left.", "The values leave out spin–orbit coupling.", "The remaining notes are on the crystal's structure and ground state.", "r²SCAN+rVV10 puts Cu's and Ag's filled d levels too high, so such a compound's gap is typically 0.6 to 1.1 eV too narrow, and can close.", "With spin–orbit coupling a gap in r²SCAN+rVV10 is usually too narrow, so it needn't be nearer the real one than the gap without."], "caution": "Some of these results are doubtful; see the notes after them.", "structure": {"cell": {"a": 4.347, "b": 14.564, "c": 10.768}, "sites": [["Ag", "4c", 0, 0.472, 0.25], ["Ba", "4c", 0, 0.7425, 0.25], ["Sc", "4a", 0, 0, 0], ["Te", "8f", 0, 0.3635, 0.0432], ["Se", "4c", 0, 0.0722, 0.25]], "relaxed_in": "r²SCAN+rVV10", "starting_structure": "a calculated one from the Open Quantum Materials Database"}, "values": {"barrier_in_all_three_directions_eV": 1.91, "hops_calculated_in_DFT": [{"between": "two Ag sites", "length_Å": 6.97, "saddle_above_the_lowest_form_eV": 1.9}, {"between": "two Ag sites", "length_Å": 7.6, "direction": "along ⟨110⟩", "saddle_above_the_lowest_form_eV": 1.91}, {"between": "two Ag sites", "length_Å": 9.96, "direction": "along ⟨111⟩", "saddle_above_the_lowest_form_eV": 1.94}, {"between": "two Ag sites", "length_Å": 9.77, "direction": "in the ab plane", "saddle_above_the_lowest_form_eV": 1.97}], "neighbours_of_the_moving_ion": {"at_the_limiting_saddle": "2 Te at 2.54 Å and 2 Ba at 3.09 to 3.26 Å", "nearest_other_atom_there": "Te at 3.58 Å", "nearest_Te_there_had_they_not_moved": "1.89 to 2.19 Å", "nearest_Te_when_it_is_on_its_lattice_site": "2 at 2.73 Å"}, "size_correction_in_the_barrier_eV": -0.01, "by_the_learned_potential_alone": {"barrier_in_all_three_directions_eV": 2.08, "energies_along_the_limiting_hop_without_size_correction_eV": [0.0, 0.83, 2.04, 1.36, 0.93, 1.27, 2.09, 1.47, 1.06, 1.86, 1.04, 0.39, 0.0], "limiting_hop_bows_by_Å": 3.6}}, "ground_state": {"method": "r²SCAN+rVV10", "program": "dft", "energy_above_hull_meV_per_atom": 46, "magnetic_order": "none"}, "notes_on_the_results": {"notes": ["For the vacancy, DFT's energy is that of a structure which the potential relaxed and DFT didn't, since DFT's forces on it were already small. As the potential relaxes it, the path of the 1.91 eV hop bows 3.6 Å, so there may be other ways between its ends, which weren't followed.", "In the potential, and before any correction for the cell's size, the limiting hop has a resting place on the way, 1.16 eV below the saddle.", "On the potential's vacancy and saddle, r²SCAN+rVV10 found forces of 0.04 eV/Å (rms). Relaxing the saddle in r²SCAN+rVV10 moved atoms by up to 0.16 Å. That took 1 step for the saddle.", "Of 7 candidate hops, the potential has a finished band for each. With no correction for the cell's size, it has the limiting hop's top at 2.09 eV. The lowest hops that this calculation left to the potential are one of 4.35 Å along a, with its top at 1.04 eV; one of 5.45 Å in the bc plane, at 2.47 eV; one of 8.69 Å, at 2.67 eV.", "The limiting hop has another hump, at 1.86 eV in the potential, which DFT didn't calculate, so the barrier may be higher.", "The easiest path, which crosses the crystal along a, takes 0.93 eV, by a calculation that rests partly on structures which only the potential relaxed.", "In the supercell the potential has 1.04 eV for the saddle that limits its own easiest path, and on the same structures, with no atom moved, a second potential, PET-OMat, has 0.92 eV."]}, "run_times": {"this_property": ["The learned potential PET-MAD, relaxations and nudged elastic bands for a vacancy's hops, then single points of the smaller cell in PET-OMat (71 atoms, at least 7 paths, minima and saddles relaxed again with 287 atoms): 36 min on 16 vCPUs (AMD EPYC).", "The learned potential PET-MAD, finite-difference Hessian to precondition DFT's steps, 5 runs (71 atoms): 45 to 53 s each on 4 vCPUs (Intel Xeon), summing to 4.1 min.", "r²SCAN+rVV10 single point, 9 runs (71 atoms, 4 k-points, charged cell): 15 to 46 s each on 16 vCPUs, summing to 3.9 min.", "Together these used 11 vCPU-hours."]}}